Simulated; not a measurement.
{"formula": "ZnSiF6", "space_group": "R-3", "property": "orbital make-up of the electronic states", "method": {"name": "r²SCAN, with Löwdin's projections of the states", "program": "our DFT code", "known_error": "In our tests on 61 crystals, our DFT code and VASP agreed within 0.05 eV on a centre and 1 point on a share nine times in ten, but another choice of orbitals often changes a share by 10 to 60% of itself, and typically moves a centre by 0.1 eV, or by 0.3 for an early metal's d and 0.7 for a metal's p."}, "notes": ["Our DFT code projects the states on free atoms' orbitals, made orthogonal by Löwdin's method, and our own script averages over energy, so counts and shares are approximate.", "A shell's centre is the mean energy of the middle 80% of its filled states, over all its element's atoms, and its marks are the means around their 10% and 90% points. Its count includes its share of the bonds, so a formally empty shell has one too.", "What a shell has below the lowest energy that is counted, as in the 2s bands of N, O and F, is left out, so its count can be short.", "In our tests against measurement (in arXiv:1505.05245 and arXiv:2007.11150), r²SCAN put the d states of Zn and Cd 1.6 to 3.2 eV too high.", "Energies are from the valence-band top, and states are counted down to −12 eV, or −17 for Zn 3d. A shell may have gaps between its marks, so its centre is a mean and needn't be a level. Weight in a distant band can pull a mark far out, and the centre too.", "The shares of the highest filled and the lowest empty state are means over any states that are degenerate with them. Those within 0.3 eV can differ, since a flatter band nearby can outweigh that state.", "The remaining notes are on the crystal's structure and ground state.", "The gap of a halide in r²SCAN is typically 25 to 35% too narrow, by our tests."], "caution": "Some of these results are doubtful; see the notes after them.", "structure": {"cell": {"a": 4.873, "c": 12.89}, "sites": [["Zn", "3a", 0, 0, 0], ["Si", "3b", 0, 0, 0.5], ["F", "18f", 0.0342, 0.4015, 0.2424]], "relaxed_in": "r²SCAN", "starting_structure": "a calculated one, made by putting other elements into a structure from the Materials Project or the Crystallography Open Database and relaxing it with the learned potential PET-OMat"}, "values": {"filled_shells": {"Zn 3d": {"electrons_per_atom": 10.0, "centre_eV": -2.2, "lower_mark_eV": -4.1, "upper_mark_eV": -0.4}, "Si 3p": {"electrons_per_atom": 0.6, "centre_eV": -4.64, "lower_mark_eV": -5.5, "upper_mark_eV": -2.0}, "F 2p": {"electrons_per_atom": 5.7, "centre_eV": -2.41, "lower_mark_eV": -5.4, "upper_mark_eV": -0.5}}, "shares_within_0.3_eV_of_the_valence_band_top_percent": {"F 2p": 68, "Zn 3d": 31, "the rest": 1}, "shares_within_0.3_eV_of_the_conduction_band_bottom_percent": {"F 2p": 5, "Si 3p": 1, "the rest": 94}, "shares_of_the_highest_filled_state_percent": {"F 2p": 74, "Zn 3d": 25, "the rest": 1}, "shares_of_the_lowest_empty_state_percent": {"F 2p": 4, "the rest": 96}}, "ground_state": {"method": "r²SCAN", "program": "our DFT code", "energy_above_hull_meV_per_atom": 0, "magnetic_order": "none"}, "notes_on_the_results": {"notes": ["The rest of the states lies in shells that aren't named, such as most elements' outer s, or in no orbital, as between the atoms. At the conduction-band bottom it is so large that the named shells are a poor description. Most metals' empty p shells aren't projected on, so their neighbours' counts and shares take in part of that weight."]}, "run_times": {"this_property": ["Our DFT code, r²SCAN single point with density of states (8 atoms, 6×6×6 k-mesh, 14×14×14 k-mesh for the density of states): 11 s on 16 vCPUs (AMD EPYC)."]}}